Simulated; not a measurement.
{"formula": "SrRuO3", "space_group": "C2/c", "property": "Mössbauer parameters", "of": {"nucleus": "99Ru"}, "method": {"name": "r²SCAN", "program": "dft", "known_error": "In our tests its isomer shifts missed 11 measured ones by 0.06 mm/s on average, of a range of 1.9."}, "notes": ["The parameters are for atoms at rest. Velocities are for the γ ray of 89.4 keV. The coupling is eQVzz, for the excited level's tabulated quadrupole moment Q of +231 mb (Stone, IAEA, INDC(NDS)-0833, 2021). A site's number counts its element's sites in the structure's order.", "The hyperfine field rests on the calculated magnetic order, leaves out its orbital and dipolar parts, which can be as large, and isn't given as a value. In our tests on two oxides, with parallel spins, it was 0.9 and 2.9 times the measured one.", "The isomer shift is against Ru metal, from the density at the nucleus by a straight line that is fitted to the measured shifts of 11 sites. Four of those are complex ions, which we calculated in salts of our own choice. We haven't compared this nucleus's calculated couplings with measured ones.", "The gradients are those of the magnetic state, whose order, uneven filling of the orbitals or slight distortion can give a site a gradient or an asymmetry that the structure's symmetry forbids.", "The gradient at Ru depends on how its open d shell is filled, which spin–orbit coupling, left out here, can change. In our tests on four salts of Fe with nearly degenerate d orbitals, the splittings were mostly 1.6 to 3 times too large.", "The remaining notes are on the crystal's structure and ground state.", "Without a U, r²SCAN can turn an insulating oxide or halide with moments into a metal.", "r²SCAN can give a metal moments that are too large, or that the real one lacks, and can choose the wrong order."], "caution": "The crystal's structure or ground state is in some doubt; see the notes after the results.", "values": {"sites": {"Ru1": {"isomer_shift_mm_per_s": -0.36, "quadrupole_coupling_mm_per_s": -0.39, "Vzz_1e21_V_per_m2": -5.09, "asymmetry": 0.58, "Vzz_axis": "at 65° to its shortest bond (to O)", "contact_hyperfine_field_T": null}, "Ru2": {"isomer_shift_mm_per_s": -0.19, "quadrupole_coupling_mm_per_s": -0.77, "Vzz_1e21_V_per_m2": -9.98, "asymmetry": 0.34, "Vzz_axis": "at 69° to its shortest bond (to O)", "contact_hyperfine_field_T": null}}, "mean_isomer_shift_mm_per_s": -0.28}, "structure": {"cell": {"a": 10.665, "b": 10.001, "c": 5.238, "beta": 94.34}, "sites": [["Sr", "8f", 0.207, 0.1099, 0.294], ["Ru", "4e", 0, 0.4297, 0.25], ["Ru", "4e", 0, 0.7496, 0.25], ["O", "8f", 0.0962, 0.2943, 0.4502], ["O", "8f", 0.0999, 0.418, 0.9301], ["O", "8f", 0.1277, 0.1229, 0.8416]], "relaxed_in": "r²SCAN", "starting_structure": "a calculated one from the Alexandria database"}, "ground_state": {"method": "r²SCAN", "program": "dft", "energy_above_hull_meV_per_atom": 134, "magnetic_order": "ferrimagnetic", "kind_of_order_is_decided_in_this_method": false}, "notes_on_the_results": {"notes": ["At Ru1 the calculation gives a contact hyperfine field of +29.2 T, counted as positive along the crystal's net spin moment.", "At Ru2 the calculation gives a contact hyperfine field of −40.4 T, counted as positive along the crystal's net spin moment.", "By Löwdin's projections, Ru1's d orbitals hold 6.36 electrons, and dxy + dx²−y² − (dxz + dyz)/2 − dz² is −0.35, with z along the axis of Vzz; Ru2's d orbitals hold 6.18 electrons, and dxy + dx²−y² − (dxz + dyz)/2 − dz² is −0.43, with z along the axis of Vzz. These counts move charge from anions to cations, so they compare only between sites with like neighbours, and to about 0.03 electron. A positive imbalance makes Vzz more positive, but uneven p orbitals, which aren't counted, often outweigh it.", "The remaining notes are on the crystal's structure and ground state.", "The crystal lies 134 meV per atom above another structure of this formula, one from the Materials Project in space group Pnma.", "The magnetic order is undecided, since the lowest states are too close to rank with confidence.", "Against the structure on which the magnetic orders were first compared, the lowest one's relaxation strains the crystal by up to 1.4% and shifts atoms by up to 0.12 Å.", "The ground state leaves out spin–orbit coupling, which is strong on Ru, and can change or remove the moments, and with them the order and any gap."]}, "run_times": {"this_property": ["r²SCAN single point with electric field gradients, 2 runs (20 atoms, spin-polarised): 98 s (350 k-points) and 2.1 min (700 k-points) on 16 vCPUs (AMD EPYC).", "r²SCAN single point (20 atoms, 360 k-points, spin-polarised): 82 s on 16 vCPUs (AMD EPYC).", "Together these used 82 vCPU-minutes."]}}